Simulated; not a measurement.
{"formula": "AlVAsO6", "space_group": "P4_2nm", "property": "infrared spectrum", "method": {"name": "r²SCAN+U (U = 1 eV on V), from the harmonic vibrations at Γ and the Born charges, with those charges from Berry phases, and with the electronic permittivity in HSE06", "program": "dft", "known_error": "In our tests of r²SCAN on 200 measured infrared and Raman lines of 41 crystals, half of the frequencies were within 1.6% and nine in ten within 7%, soft ones worst, but no intensity was compared with a measurement; none of those tests was on a magnet."}, "notes": ["In our tests HSE06's electronic permittivity was 5% below the measured one in MnO, and 7 to 25% below PBEsol+U's in four oxides.", "By symmetry, the optical modes are 3B1 + 9B2, seen in Raman spectra alone; 8A1 + 14E, seen in both Raman and infrared spectra; and 3A2, seen in neither.", "Only a few kinds of bond are examined in naming a mode's motion, so it may also stretch others.", "The lines are at their harmonic, transverse frequencies. Stability away from Γ wasn't calculated. Intensities are areas, averaged over directions and for a mole of the formula as it's written. A relative one has the largest as 100, and is null where symmetry forbids the line. Brackets give the direction of the field that is absorbed. Only the main shares of the kinetic energy are given.", "The remaining notes are on the crystal's structure and ground state.", "r²SCAN+U can choose the wrong magnetic order, or give one to a crystal that really has none.", "A U can give moments to a compound with one d electron that really has none, as it does the metal SrVO₃, and VO₂, whose ions really pair."], "structure": {"cell": {"a": 4.384, "c": 8.632}, "sites": [["Al", "2a", 0, 0, 0], ["V", "2a", 0, 0, 0.3319], ["As", "2a", 0, 0, 0.665], ["O", "4c", 0.1916, 0.1916, 0.8274], ["O", "4c", 0.1938, 0.1938, 0.5048], ["O", "4c", 0.2029, 0.2029, 0.1622]], "relaxed_in": "r²SCAN+U (U = 1 eV on V)", "starting_structure": "a calculated one from the Alexandria database"}, "values": {"infrared_active_lines": 22, "strongest_line_cm-1": 295, "its_intensity_km_per_mol": 3772, "total_intensity_km_per_mol": 11458, "highest_polar_longitudinal_frequency_cm-1": 862, "lines": [{"frequency_cm-1": 155, "symmetry": "E (⊥ c)", "relative_intensity": 2, "raman_active": true, "kinetic_energy": "As 52%, V 39%"}, {"frequency_cm-1": 174, "symmetry": "B1", "relative_intensity": null, "raman_active": true, "kinetic_energy": "O 100%"}, {"frequency_cm-1": 228, "symmetry": "E (⊥ c)", "relative_intensity": 0, "raman_active": true, "kinetic_energy": "Al 41%, V 28%, O 17%"}, {"frequency_cm-1": 235, "symmetry": "B2", "relative_intensity": null, "raman_active": true, "kinetic_energy": "As 54%, V 24%"}, {"frequency_cm-1": 252, "symmetry": "A2", "relative_intensity": null, "raman_active": false, "kinetic_energy": "O 100%"}, {"frequency_cm-1": 295, "symmetry": "E (⊥ c)", "relative_intensity": 100, "raman_active": true, "kinetic_energy": "O 59%, V 33%"}, {"frequency_cm-1": 324, "symmetry": "A2", "relative_intensity": null, "raman_active": false, "kinetic_energy": "O 100%"}, {"frequency_cm-1": 333, "symmetry": "E (⊥ c)", "relative_intensity": 0, "raman_active": true, "kinetic_energy": "O 46%, V 34%, As 19%"}, {"frequency_cm-1": 344, "symmetry": "B2", "relative_intensity": null, "raman_active": true, "kinetic_energy": "V 38%, O 33%, As 24%"}, {"frequency_cm-1": 352, "symmetry": "E (⊥ c)", "relative_intensity": 3, "raman_active": true, "kinetic_energy": "As 45%, O 41%"}, {"frequency_cm-1": 364, "symmetry": "E (⊥ c)", "relative_intensity": 2, "raman_active": true, "kinetic_energy": "O 82%"}, {"frequency_cm-1": 395, "symmetry": "E (⊥ c)", "relative_intensity": 17, "raman_active": true, "kinetic_energy": "Al 64%, O 31%"}, {"frequency_cm-1": 404, "symmetry": "B2", "relative_intensity": null, "raman_active": true, "kinetic_energy": "Al 51%, O 39%"}, {"frequency_cm-1": 414, "symmetry": "A1 (∥ c)", "relative_intensity": 0, "raman_active": true, "kinetic_energy": "As 56%, V 36%"}, {"frequency_cm-1": 416, "symmetry": "B1", "relative_intensity": null, "raman_active": true, "kinetic_energy": "O 100%"}, {"frequency_cm-1": 439, "symmetry": "E (⊥ c)", "relative_intensity": 8, "raman_active": true, "kinetic_energy": "Al 45%, O 19%, As 19%"}, {"frequency_cm-1": 439, "symmetry": "A1 (∥ c)", "relative_intensity": 63, "raman_active": true, "kinetic_energy": "V 41%, O 40%"}, {"frequency_cm-1": 472, "symmetry": "B1", "relative_intensity": null, "raman_active": true, "kinetic_energy": "O 100%"}, {"frequency_cm-1": 497, "symmetry": "E (⊥ c)", "relative_intensity": 8, "raman_active": true, "kinetic_energy": "O 96%"}, {"frequency_cm-1": 497, "symmetry": "A1 (∥ c)", "relative_intensity": 41, "raman_active": true, "kinetic_energy": "Al 75%, O 23%", "motion": "stretches Al–O"}, {"frequency_cm-1": 502, "symmetry": "A2", "relative_intensity": null, "raman_active": false, "kinetic_energy": "O 100%"}, {"frequency_cm-1": 526, "symmetry": "E (⊥ c)", "relative_intensity": 7, "raman_active": true, "kinetic_energy": "O 97%", "motion": "stretches As–O"}, {"frequency_cm-1": 559, "symmetry": "E (⊥ c)", "relative_intensity": 4, "raman_active": true, "kinetic_energy": "O 91%"}, {"frequency_cm-1": 584, "symmetry": "E (⊥ c)", "relative_intensity": 0, "raman_active": true, "kinetic_energy": "O 94%", "motion": "stretches As–O and Al–O"}, {"frequency_cm-1": 586, "symmetry": "B2", "relative_intensity": null, "raman_active": true, "kinetic_energy": "O 92%"}, {"frequency_cm-1": 607, "symmetry": "A1 (∥ c)", "relative_intensity": 0, "raman_active": true, "kinetic_energy": "O 99%"}, {"frequency_cm-1": 625, "symmetry": "A1 (∥ c)", "relative_intensity": 0, "raman_active": true, "kinetic_energy": "O 96%", "motion": "stretches Al–O and As–O"}, {"frequency_cm-1": 636, "symmetry": "E (⊥ c)", "relative_intensity": 6, "raman_active": true, "kinetic_energy": "O 96%", "motion": "stretches As–O and Al–O"}, {"frequency_cm-1": 652, "symmetry": "A1 (∥ c)", "relative_intensity": 0, "raman_active": true, "kinetic_energy": "O 100%"}, {"frequency_cm-1": 654, "symmetry": "B2", "relative_intensity": null, "raman_active": true, "kinetic_energy": "O 95%", "motion": "stretches Al–O and As–O"}, {"frequency_cm-1": 665, "symmetry": "E (⊥ c)", "relative_intensity": 40, "raman_active": true, "kinetic_energy": "O 84%", "motion": "stretches Al–O and As–O"}, {"frequency_cm-1": 705, "symmetry": "B2", "relative_intensity": null, "raman_active": true, "kinetic_energy": "O 88%"}, {"frequency_cm-1": 743, "symmetry": "B2", "relative_intensity": null, "raman_active": true, "kinetic_energy": "O 63%, Al 27%", "motion": "stretches Al–O and As–O"}, {"frequency_cm-1": 765, "symmetry": "B2", "relative_intensity": null, "raman_active": true, "kinetic_energy": "O 80%", "motion": "stretches As–O"}, {"frequency_cm-1": 773, "symmetry": "A1 (∥ c)", "relative_intensity": 0, "raman_active": true, "kinetic_energy": "O 99%", "motion": "stretches As–O and Al–O"}, {"frequency_cm-1": 807, "symmetry": "A1 (∥ c)", "relative_intensity": 0, "raman_active": true, "kinetic_energy": "O 100%"}, {"frequency_cm-1": 839, "symmetry": "B2", "relative_intensity": null, "raman_active": true, "kinetic_energy": "O 100%"}]}, "ground_state": {"method": "r²SCAN+U", "program": "dft", "energy_above_hull_meV_per_atom": 0, "magnetic_order": "antiferromagnetic"}, "notes_on_the_results": {"notes": ["The Born charges, as means over directions and each element's atoms, are 3.38 for Al, 5.50 for V, 5.29 for As and −2.36 for O. A line's dipole needn't follow from the mean Born charges, since their principal values run from 4.13 to 6.46 for V and from −4.32 to −1.36 for O."]}, "run_times": {"this_property": ["r²SCAN+U finite-difference Γ-point phonons with their ground state (18 atoms, 100 k-points, spin-polarised): 7.1 min on 16 vCPUs (Intel Xeon).", "r²SCAN+U single point with Berry-phase polarisation, 22 runs (18 atoms, 196 k-points, spin-polarised): 13 to 66 s each on 16 vCPUs, summing to 12 min.", "HSE06 single point (18 atoms, 32 k-points, spin-polarised): 88 s on 16 vCPUs (Intel Xeon).", "HSE06 DFPT permittivity and Born charges with their ground state (18 atoms, 32 k-points, further k-points of its own for the field's response, spin-polarised): 14 min on 16 vCPUs (Intel Xeon).", "Together these used 9.0 vCPU-hours."]}}